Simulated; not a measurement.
{"formula": "Mn2NiZnN", "space_group": "P4/mmm", "property": "electric field gradients and quadrupole couplings", "method": {"name": "r²SCAN", "program": "our DFT code", "known_error": "In our tests on 74 crystals, none a known magnet or with a U, 83 quadrupole couplings lay typically 10% from the measured ones, but small ones can be far off, and in four salts with nearly degenerate d orbitals Fe's Mössbauer splittings were mostly 1.6 to 3 times too large."}, "notes": ["The gradients are for atoms at rest. Vzz is the tensor's principal value of largest size. A coupling is the size of eQVzz/h, for the isotope's tabulated quadrupole moment Q (Stone, IAEA, INDC(NDS)-0833, 2021).", "The gradient at Ni is less sure than the known error says. In our repeats of gradients over 0.3 × 10²¹ V/m² that passed our other checks, our DFT code's and VASP's sizes differed by over a quarter at 17 of 48 sites of Ni and 12 of 44 of Ir, against 4% of all others.", "The remaining notes are on the crystal's structure and ground state.", "r²SCAN can give a metal moments that are too large, or that the real one lacks, and can choose the wrong order."], "caution": "Some of these results are doubtful; see the notes after them.", "structure": {"cell": {"a": 3.894, "c": 3.827}, "sites": [["Mn", "2e", 0, 0.5, 0.5], ["Ni", "1a", 0, 0, 0], ["Zn", "1c", 0.5, 0.5, 0], ["N", "1b", 0, 0, 0.5]], "relaxed_in": "r²SCAN", "starting_structure": "a calculated one from the Alexandria database"}, "values": {"sites": {"Mn": {"Vzz_1e21_V_per_m2": -8.87, "asymmetry": 0.08, "Vzz_axis": "at right angles to c (towards a neighbouring N)", "isotope": "55Mn", "quadrupole_coupling_size_MHz": 70.7, "highest_NQR_line_MHz": 21.2}, "Ni": {"Vzz_1e21_V_per_m2": -0.37, "asymmetry": 0.65, "isotope": "61Ni", "quadrupole_coupling_size_MHz": 1.45, "highest_NQR_line_MHz": 0.775}, "Zn": {"Vzz_1e21_V_per_m2": -2.35, "asymmetry": 0.0, "isotope": "67Zn", "quadrupole_coupling_size_MHz": 6.93, "highest_NQR_line_MHz": 2.08}, "N": {"Vzz_1e21_V_per_m2": 1.85, "asymmetry": 0.82, "isotope": "14N", "quadrupole_coupling_size_MHz": 0.914, "highest_NQR_line_MHz": 0.873}}}, "ground_state": {"method": "r²SCAN", "program": "our DFT code", "energy_above_hull_meV_per_atom": 90, "magnetic_order": "antiferromagnetic"}, "notes_on_the_results": {"notes": ["Among the atoms of Mn, Vzz lies along 2 different directions.", "By Löwdin's projections, Mn's d orbitals hold 5.68 electrons, and dxy + dx²−y² − (dxz + dyz)/2 − dz² is +0.06, with z along the axis of Vzz. These counts move charge from anions to cations, so they compare only between sites with like neighbours, and to about 0.03 electron. A positive imbalance makes Vzz more positive, but uneven p orbitals, which aren't counted, often outweigh it.", "At Ni, Zn and N, a coarser mesh of k-points may change the gradient by up to a quarter, or by 0.04 × 10²¹ V/m² where it is small.", "The gradients are those of the magnetic state, whose order, uneven filling of the orbitals or slight distortion can give a site a gradient or an asymmetry that the structure's symmetry forbids. Where it makes a site's atoms differ, the largest is given. Vzz runs from −2.35 to −0.30 at Zn. An NQR line leaves out the hyperfine field of that order, which would split it.", "Where the asymmetry is near 1, Vzz's sign and axis say little.", "The remaining notes are on the crystal's structure and ground state.", "In its magnetic order, a distortion shifts atoms by up to 0.02 Å, which is averaged out in the structure that is given."]}, "run_times": {"this_property": ["Our DFT code, r²SCAN single point with electric field gradients, 2 runs (20 atoms, spin-polarised): 24 s (400 k-points) and 46 s (792 k-points) on 16 vCPUs (AMD EPYC).", "Our DFT code, r²SCAN single point (20 atoms, 400 k-points, spin-polarised): 27 s on 16 vCPUs (AMD EPYC).", "Together these used 26 vCPU-minutes."]}}